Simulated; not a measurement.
{"conductor": "Al (fcc)", "boundary": "Σ19 (116)[1-10] symmetric tilt boundary", "disorientation_deg": 26.5, "series": ["The resistance of grain boundaries in Al (fcc): symmetric tilt about [1-10]", "The resistance of the Σ19 (116)[1-10] symmetric tilt boundary in cubic conductors"], "method": "Landauer transmission at zero bias between two semi-infinite perfect crystals, from plane-wave PAW DFT in our DFT code, in r²SCAN, PBEsol and LAK (the meta-GGA of Lebeda, Aschebrock and Kümmel), all on one structure. The junction's potential comes from a slab of 172 atoms, with about 15 Å or more of each crystal, k-points that span 38 Å or more, a Gaussian smearing of 0.1 eV and no search for lower electronic states. Each crystal's potential comes from a bulk run of its own. The plane waves fade out smoothly around 300 eV in r²SCAN, 300 eV in PBEsol and 570 eV in LAK. The conductance per area, G, is averaged over the electrons' energies at 300 K, with the atoms at rest, and is summed over 532 inequivalent k-points in r²SCAN, which the program refined. With G₁ and G₂ the perfect crystals' ballistic conductances, the specific resistance is 1/G − (1/G₁ + 1/G₂)/2, a formula that takes the arriving electrons' directions to be randomised. 1 fΩ m² is 10⁻¹⁵ Ω m². In r²SCAN, PBEsol and LAK we left out the program's second self-consistent run, at 300 K and on refined k-points.", "structure_found_by": "The clean boundary is flat, ordered and at 0 K. 2,357 trials on interatomic potentials, ranked by the learned potential PET-MAD, proposed its forms. r²SCAN relaxed the best in a periodic bicrystal, whose boundaries are about 14 Å apart, and this is the lowest that ended soundly, or the simplest that ties with it. It was then set between two perfect crystals at r²SCAN's lattice, which were held at the offset of that bicrystal's grains, and r²SCAN relaxed the 26 Å between them again, in a slab with about 7 Å or more of each.", "tests": "On 15 ordered grain boundaries in 11 conductors, 25 Å of each crystal in the slab changed the resistance by at most 0.5%. Relaxing a region about 10 Å thicker around each of those boundaries changed its resistance by at most 2%. As a second code, SIESTA with TBtrans repeated 200 of our smaller ordered boundaries in PBEsol, on the same structures and by the same formula. Of those, 95 had a guest, and 183 were drawn at random. It gave no result on 2 more. Our DFT code's whole resistance differed from SIESTA's by a median 1.3%, and by at most 20%.", "lab_check": "This method missed its lab check. As a share of what measured polycrystals show for each boundary crossed, which is itself uncertain by up to twofold, the median resistance of clean coincidence boundaries was about 90% in Al, 20% in Cu and 20% in Ni. Against less certain measurements it was about 50% in Au and 80% in Mo. Aluminium's coherent twin resisted 9 times as much as in its one measurement, in each of two programs. Earlier studies by this method missed too, as real boundaries in bulk metals resisted more than the calculated ones.", "doubts": ["Some of these results are doubtful; see the notes after them."], "results": {"r²SCAN": {"specific_resistance_fOhm_m2": 0.342, "conductance_per_fOhm_m2": 0.9717, "perfect_crystal's_ballistic_conductance_per_fOhm_m2": 1.46, "percent_of_channels_reflected": 33.3, "program's_estimate_of_the_k_sum's_error_in_the_conductance_percent": 0.7}, "PBEsol": {"specific_resistance_fOhm_m2": 0.295, "conductance_per_fOhm_m2": 1.056, "perfect_crystal's_ballistic_conductance_per_fOhm_m2": 1.53, "percent_of_channels_reflected": 31.1, "program's_estimate_of_the_k_sum's_error_in_the_conductance_percent": 0.6}, "LAK": {"specific_resistance_fOhm_m2": 0.355, "conductance_per_fOhm_m2": 0.948, "perfect_crystal's_ballistic_conductance_per_fOhm_m2": 1.43, "percent_of_channels_reflected": 33.7, "program's_estimate_of_the_k_sum's_error_in_the_conductance_percent": 0.6}}, "range_across_methods_as_percent_of_their_mean": 18.3, "resistivity_that_one_such_boundary_across_a_line_every_10_nm_would_add_uOhm_cm": {"r²SCAN": 3.42, "PBEsol": 2.95, "LAK": 3.55}, "copper_calculated_likewise": {"boundary": "Σ19 (116)[1-10] symmetric tilt boundary", "specific_resistance_fOhm_m2": {"r²SCAN": 0.134, "PBEsol": 0.135, "LAK": 0.138}, "this_boundary's_over_that": {"r²SCAN": 2.6, "PBEsol": 2.2, "LAK": 2.6}}, "the_boundary": {"about": "In r²SCAN, for the clean boundary in the periodic bicrystal. A bond joins atoms within 3.41 Å. An atom is disturbed if its neighbours lie, as a root mean square, over a tenth of the shortest bond from their places in either grain.", "lattice_constants_A": [3.995, 3.995, 3.995], "energy_J_m2": 0.609, "excess_volume_A3_per_A2": 0.31, "repeat's_area_A2": 49.2, "the_boundary's_plane_is": "a glide plane", "disturbed_atoms_per_nm2": 40.7, "net_bonds_missing_per_nm2": 8.1, "shortest_distances_A": {"bicrystal": {"Al–Al": 2.64}, "bulk": {"Al–Al": 2.82}}}, "its_electrons": {"method": "r²SCAN", "percent_reflected_at_0.15_eV_below_the_Fermi_level_at_it_and_0.15_eV_above": [31, 33, 33]}, "structure": {"repeat_in_the_plane_A": [[2.8246, 0.0, 0.0], [0.0, 17.4123, 0.0]], "lower_crystal": {"fills_the_heights_below_A": 0.803, "vectors_A": [[-2.8246, 0.0, 0.0], [0.0, -17.4123, 0.0], [1.4123, -7.3315, 0.324]], "atoms_A": [["Al", 0.706, 8.019, 6.797]]}, "atoms_between_A": [["Al", 0.706, 0.695, 0.964], ["Al", 2.118, 10.773, 1.293], ["Al", 0.706, 3.454, 1.61], ["Al", 2.118, 13.519, 1.929], ["Al", 0.706, 6.204, 2.256], ["Al", 2.118, 16.268, 2.571], ["Al", 0.706, 8.939, 2.912], ["Al", 2.118, 1.617, 3.219], ["Al", 0.706, 11.678, 3.557], ["Al", 2.118, 4.379, 3.873], ["Al", 0.706, 14.428, 4.187], ["Al", 2.118, 7.121, 4.541], ["Al", 0.706, 17.192, 4.82], ["Al", 2.118, 9.853, 5.194], ["Al", 0.706, 2.553, 5.476], ["Al", 2.118, 12.587, 5.815], ["Al", 0.706, 5.295, 6.146], ["Al", 2.118, 15.35, 6.435], ["Al", 0.706, 8.038, 6.843], ["Al", 2.118, 0.723, 7.067], ["Al", 0.706, 10.753, 7.484], ["Al", 2.118, 3.47, 7.763], ["Al", 0.706, 13.504, 8.068], ["Al", 2.118, 6.203, 8.436], ["Al", 0.706, 16.31, 8.659], ["Al", 2.118, 8.932, 9.197], ["Al", 0.706, 1.628, 9.337], ["Al", 2.118, 11.643, 9.751], ["Al", 0.706, 4.383, 10.061], ["Al", 2.118, 14.511, 10.254], ["Al", 0.706, 7.032, 10.74], ["Al", 2.118, 17.211, 10.928], ["Al", 2.118, 2.587, 11.592], ["Al", 0.706, 9.794, 11.619], ["Al", 0.706, 12.776, 11.832], ["Al", 0.706, 15.365, 12.571], ["Al", 0.706, 4.918, 12.927], ["Al", 2.118, 7.534, 13.023], ["Al", 0.706, 0.638, 13.184], ["Al", 2.118, 11.409, 13.585], ["Al", 2.118, 2.702, 14.252], ["Al", 0.706, 9.344, 14.653], ["Al", 2.118, 16.24, 14.814], ["Al", 0.706, 13.624, 14.91], ["Al", 0.706, 6.659, 15.266], ["Al", 0.706, 4.07, 16.005], ["Al", 0.706, 1.088, 16.218], ["Al", 2.118, 11.294, 16.246], ["Al", 2.118, 8.505, 16.909], ["Al", 0.706, 15.738, 17.097], ["Al", 2.118, 5.805, 17.583], ["Al", 0.706, 13.089, 17.777], ["Al", 2.118, 2.937, 18.087], ["Al", 0.706, 10.335, 18.5], ["Al", 2.118, 0.226, 18.641], ["Al", 0.706, 7.604, 19.178], ["Al", 2.118, 14.909, 19.401], ["Al", 0.706, 4.798, 19.769], ["Al", 2.118, 12.176, 20.075], ["Al", 0.706, 2.046, 20.354], ["Al", 2.118, 9.429, 20.77], ["Al", 0.706, 16.744, 20.994], ["Al", 2.118, 6.644, 21.402], ["Al", 0.706, 14.001, 21.691], ["Al", 2.118, 3.881, 22.022], ["Al", 0.706, 11.259, 22.361], ["Al", 2.118, 1.147, 22.643], ["Al", 0.706, 8.486, 23.017], ["Al", 2.118, 15.827, 23.296], ["Al", 0.706, 5.722, 23.65], ["Al", 2.118, 13.085, 23.964], ["Al", 0.706, 2.972, 24.281], ["Al", 2.118, 10.324, 24.619], ["Al", 0.706, 0.233, 24.925], ["Al", 2.118, 7.562, 25.267], ["Al", 0.706, 14.91, 25.581], ["Al", 2.118, 4.813, 25.909], ["Al", 0.706, 12.16, 26.227], ["Al", 2.118, 2.067, 26.544], ["Al", 0.706, 9.402, 26.873]], "upper_crystal": {"fills_the_heights_above_A": 27.034, "vectors_A": [[2.8246, 0.0, 0.0], [0.0, 17.4123, 0.0], [-1.4123, 7.3315, 0.324]], "atoms_A": [["Al", 2.118, 9.393, 20.716]]}}, "notes_on_the_results": {"doubts": ["A lower candidate was set aside, since its grains had distorted to their middles or its relaxation hadn't ended."]}, "run_times": ["r²SCAN relaxation between two leads, in our DFT code (124 atoms): 25 s on 32 vCPUs (AMD EPYC).", "r²SCAN transmission in our DFT code (172 atoms): 971 s on 32 vCPUs (Intel Xeon).", "PBEsol transmission in our DFT code (172 atoms): 596 s on 32 vCPUs (Intel Xeon).", "LAK transmission in our DFT code (172 atoms): 2,458 s on 32 vCPUs (Intel Xeon)."]}